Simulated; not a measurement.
{"formula": "La3Ta0.5Sb0.5O7", "space_group": "Cmcm", "property": "random alloy", "of": {"alloy": "La3Ta1-xSbxO7", "x": 0.5}, "method": {"name": "r²SCAN on a special quasirandom cell of 110 atoms, at 0 K and without the entropy of mixing; the gap is HSE06's without spin–orbit coupling, self-consistent on one k-point, plus what a dense mesh adds in the end members, and with degenerate band edges averaged", "program": "The DFT code, and icet 4.0 for the arrangement", "known_error": "In our tests on 35 oxides of early transition metals to which it gave over 4 eV, HSE06's gap was always wider than the measured one, mostly an edge of absorption, by 1.0 eV on average; in 15 alloys, mostly of tetrahedral semiconductors, its bowing was 0.2 eV off on average."}, "notes": ["A point with no name holds a band edge of an end member, and in the alloy may lie on a valley's slope.", "In our tests two codes' mixing energies differed by up to 1.3 meV per atom, which here would be 0.06 eV in the interaction parameter.", "The cell has only 10 shared sites, so it is a rough stand-in for a random alloy.", "The distances are means over each shared site's 6 nearest atoms.", "Coordinates of k are in the reciprocal axes of the conventional cell."], "caution": "Some of these results are doubtful; see the notes after them.", "values": {"band_gap_eV": 5.08, "band_gap_with_spin_orbit_eV": 5.08, "gap_type": "indirect", "valence_top_at": "zone-boundary point k = (1, 0, 0)", "conduction_bottom_at": "Γ", "least_direct_gap_eV": 5.25, "gaps_to_the_conduction_edge_at_other_points_eV": {"near k = (0, 0.31, 0)": 5.25, "near k = (0.67, 0, 0)": 5.31}, "bowing_at_this_x_eV": -0.98, "bowing_with_spin_orbit_eV": -1.05, "end_members_gaps_in_this_structure_eV": {"La3TaO7": 5.03, "La3SbO7": 4.62}, "mixing_energy_meV_per_atom": -0.3, "interaction_parameter_eV_per_shared_site": -0.014, "formation_energy_eV_per_atom": -3.402, "density_g_per_cm3": 6.83, "volume_Å3_per_atom": 15.03, "volume_above_vegards_law_percent": 0.1, "mean_nearest_neighbour_distances_Å": {"Ta–O": 2.0, "Sb–O": 2.0}}, "structure": {"cell": {"a": 11.187, "b": 7.608, "c": 7.77}, "sites": [["La", "4a", 0, 0, 0], ["La", "8g", 0.2274, 0.2972, 0.25], [{"Ta": 0.5, "Sb": 0.5}, "4b", 0, 0.5, 0], ["O", "4c", 0, 0.4314, 0.25], ["O", "8g", 0.1304, 0.024, 0.25], ["O", "16h", 0.1244, 0.3162, 0.5338]], "relaxed_in": "r²SCAN", "starting_structure": "one between the relaxed La3TaO7 and La3SbO7, both begun in the structure of La3TaO7, which is a calculated one from the Materials Project"}, "ground_state": {"method": "r²SCAN", "program": "dft", "energy_above_hull_meV_per_atom": 0}, "notes_on_the_results": {"notes": ["The gap lies 0.2 eV above the line between the end members', and may be too wide by about as much, since so small a cell lacks the larger clusters that would narrow it. The bowing is in the same doubt.", "The structure is the supercell's average, in La3TaO7's symmetry, and the atoms lie up to 0.11 Å from its sites. A learned potential took the relaxation's first steps, and DFT finished it.", "The formation energy is relative to double hcp La, rhombohedral Sb, bcc Ta and O₂ molecules."]}, "run_times": {"this_property": ["r²SCAN single point, 3 runs (22 atoms): from 13 s (36 k-points, spin-polarised) to 28 s (128 k-points) on 4 vCPUs, summing to 56 s.", "r²SCAN relaxation (22 atoms, 36 k-points, 5 steps): 5 s on 16 vCPUs (AMD EPYC).", "r²SCAN single point with band energies, 2 runs (22 atoms, 36 k-points): 5 s (bands at 32 k-points) and 7 s (bands at 55 k-points) on 16 vCPUs (AMD EPYC).", "r²SCAN+SOC single point with band energies (22 atoms, 3×3×3 k-mesh, bands at 12 k-points): 11 s on 16 vCPUs (AMD EPYC).", "The learned potential PET-MAD, first guess at the structure, which DFT may not use (22 atoms): 13 s on 4 vCPUs (AMD EPYC).", "r²SCAN single point, 4 runs (22 atoms): from 32 s (40 k-points) to 45 s (128 k-points) on 4 vCPUs (Intel Xeon), summing to 2.6 min.", "r²SCAN relaxation, 2 runs: 5 s (22 atoms, 36 k-points, 5 steps) and 4.7 min (110 atoms, 2×2×2 k-mesh, 9 steps) on 16 vCPUs.", "r²SCAN single point with band energies, 2 runs: 6 s (22 atoms, 36 k-points, bands at 55 k-points) and 66 s (110 atoms, 1 k-point, bands at 6 k-points) on 16 vCPUs.", "r²SCAN single point with band energies, 4 runs (22 atoms): from 18 s (5 k-points, bands at 6 k-points) to 25 s (36 k-points, bands at 10 k-points) on 4 vCPUs (Intel Xeon), summing to 84 s.", "The learned potential PET-MAD, relaxations of the shaken end members, with the choice of their supercell (110 atoms): 76 s on 4 vCPUs (AMD EPYC).", "HSE06 single point with band energies, 4 runs (22 atoms, bands at 6 k-points): from 31 s (3×3×3 k-mesh) to 59 s (5 k-points) on 16 vCPUs (Intel Xeon), summing to 3.0 min.", "icet and the learned potential PET-MAD, search for a special quasirandom structure, and its relaxation to start DFT from (110 atoms): 73 s on 4 vCPUs (AMD EPYC).", "r²SCAN+SOC single point with band energies, 3 runs: from 12 s (22 atoms, 5 k-points, bands at 6 k-points) to 2.2 min (110 atoms, 1 k-point, bands at 2 k-points) on 16 vCPUs (Intel Xeon), summing to 2.6 min.", "HSE06 single point with unfolded bands (110 atoms, 1 k-point, bands at 5 k-points): 85 min on 16 vCPUs (Intel Xeon).", "Together these used 26 vCPU-hours.", "Of these, the runs added for a random alloy's supercell (methods run: r²SCAN, a learned potential, HSE06, r²SCAN+SOC) used 26 vCPU-hours.", "A calculation may also rest on runs that weren't added for it.", "Its runs, timed or not, include those on its pure end members."]}}